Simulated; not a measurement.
{"formula": "Rb2TeI2Br4", "space_group": "I4/mmm", "property": "relaxed structure and formation energy", "method": {"name": "r²SCAN+rVV10", "program": "dft"}, "notes": ["A learned potential took the relaxation's first steps, and DFT finished it. No distortion of lower symmetry was looked for, except any that an order of spins or orbitals brings, so the crystal may be unstable against one.", "The values with spin–orbit coupling rest on a further run, with no atom moved. All the others leave it out.", "The hull is built from a list of measured and predicted phases of these elements, in the same method. Most of those were relaxed by a learned potential and then loosely by DFT, which in a few left the potential's cell as it was.", "The formation energy is relative to bcc Rb, trigonal Te, solid I₂ and solid Br₂.", "Our list of phases has no other structure of this formula, so none was compared.", "The gap of a halide in r²SCAN+rVV10 is typically 25 to 35% too narrow, by our tests."], "structure": {"cell": {"a": 7.723, "c": 11.23}, "sites": [["Rb", "4d", 0, 0.5, 0.25], ["Te", "2a", 0, 0, 0], ["I", "4e", 0, 0, 0.2608], ["Br", "8h", 0.2481, 0.2481, 0]], "relaxed_in": "r²SCAN+rVV10", "before_relaxation": {"source": "a calculated one from the Alexandria database", "space_group": "I4/mmm", "cell": {"a": 8.032, "c": 11.412}, "sites": [["Rb", "4d", 0, 0.5, 0.25], ["Te", "2a", 0, 0, 0], ["I", "4e", 0, 0, 0.2591], ["Br", "8h", 0.2409, 0.2409, 0]]}}, "values": {"formation_energy_eV_per_atom": -1.076, "energy_above_hull_meV_per_atom": 11, "cohesive_energy_eV_per_atom": 2.52, "band_gap_eV": 1.58, "gap_is_direct": false, "least_direct_gap_eV": 2.08, "density_g_per_cm3": 4.32, "volume_Å3_per_atom": 37.21, "magnetic_order": "none", "formation_energy_with_spin_orbit_eV_per_atom": -1.066, "band_gap_with_spin_orbit_eV": 1.48, "least_direct_gap_with_spin_orbit_eV": 1.9, "dimensions_of_bonding": 3, "is_polar": false, "nearest_neighbours_Å": {"Te–Br": 2.71, "Te–I": 2.93, "Rb–I": 3.86}, "neighbours": {"Rb": "4 I at 3.86 Å and 8 Br at 3.92 Å [RbI₄Br₈ cuboctahedron]", "Te": "4 Br at 2.71 Å and 2 I at 2.93 Å [TeBr₄I₂ octahedron]", "I": "1 Te at 2.93 Å and 4 Rb at 3.86 Å", "Br": "1 Te at 2.71 Å and 4 Rb at 3.92 Å"}, "lowest_mixture_of_other_formulas": [{"formula": "Rb2TeBr6", "space_group": "I4/m", "share_of_atoms": 0.667, "formation_energy_eV_per_atom": -1.188, "structure_is_from": "the Materials Project"}, {"formula": "Rb2TeI6", "space_group": "P4/mnc", "share_of_atoms": 0.333, "formation_energy_eV_per_atom": -0.886, "structure_is_from": "the Materials Project"}], "energy_above_that_mixture_meV_per_atom": 11}, "notes_on_the_results": {"notes": ["No moments survive from a start with parallel spins.", "The band gap is indirect, from the zone-boundary point k = (0, 0, 1) to the zone-boundary point k = (0.5, 0, 0.5). The least direct gap lies at the zone-boundary point k = (0.5, 0, 0.5). Here k is in the reciprocal axes of the conventional cell."], "on_the_method": {"known_error": "On compounds with a large volume per atom in our tests, it missed measured formation enthalpies by 0.06 eV per atom and volumes by 1.7% on average. Its competing phases and elements may have used any of our builds. Put on one zero, their energies agreed within 0.13 meV per atom in nine of ten, but about one magnetic run in fifty ended in another state."}}, "run_times": {"relaxation_and_ground_state": ["The learned potential PET-MAD, first guess at the structure, which DFT may not use (9 atoms): 12 s on 4 vCPUs (AMD EPYC).", "r²SCAN+rVV10 single point, 2 runs (9 atoms): 8 s (16 k-points) and 18 s (3×3×3 k-mesh, spin-polarised) on 4 vCPUs (Intel Xeon).", "r²SCAN+rVV10 relaxation (9 atoms, 3×3×3 k-mesh, 6 steps): 17 s on 4 vCPUs (Intel Xeon).", "r²SCAN+rVV10 relaxation (9 atoms, 5×5×5 k-mesh, 2 steps): 19 s on 16 vCPUs (Intel Xeon).", "r²SCAN+rVV10 single point with band energies, 2 runs (9 atoms, 3×3×3 k-mesh): 13 s (bands at 19 k-points) and 21 s (bands at 43 k-points) on 4 vCPUs (Intel Xeon).", "r²SCAN+rVV10+SOC single point with band energies (9 atoms, 16 k-points, bands at 10 k-points): 7 s on 16 vCPUs (Intel Xeon).", "Together these used 13 vCPU-minutes."]}}